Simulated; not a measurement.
{"formula": "Pd3Te", "space_group": "Fm-3m", "property": "orbital make-up of the electronic states", "method": {"name": "r²SCAN, with Löwdin's projections of the states", "program": "our DFT code", "known_error": "In our tests on 61 crystals, our DFT code and VASP agreed within 0.05 eV on a centre and 1 point on a share nine times in ten, but another choice of orbitals often changes a share by 10 to 60% of itself, and typically moves a centre by 0.1 eV, or by 0.3 for an early metal's d and 0.7 for a metal's p."}, "notes": ["Our DFT code projects the states on free atoms' orbitals, made orthogonal by Löwdin's method, and our own script averages over energy, so counts and shares are approximate.", "A shell's centre is the mean energy of the middle 80% of its filled states, over all its element's atoms, and its marks are the means around their 10% and 90% points. Its count includes its share of the bonds, so a formally empty shell has one too.", "Energies are from the Fermi level, and states are counted down to −12 eV, or −17 for Te 5s and Te 5p. A shell may have gaps between its marks, so its centre is a mean and needn't be a level. Weight in a distant band can pull a mark far out, and the centre too.", "Densities of states are of both spins, and are converged to about 5%, except beside narrow peaks and in dips. Those at the Fermi level are averaged over about 0.1 eV, so beside a steep edge they take in its tail.", "The rest of the states lies in shells that aren't named, such as most elements' outer s, or in no orbital, as between the atoms. Most metals' empty p shells aren't projected on, so their neighbours' counts and shares take in part of that weight.", "These states are calculated without spin–orbit coupling, which would split Te 5p."], "caution": "The crystal's structure or ground state is in some doubt; see the notes after the results.", "structure": {"cell": {"a": 6.456}, "sites": [["Pd", "4a", 0, 0, 0], ["Pd", "8c", 0.25, 0.25, 0.25], ["Te", "4b", 0.5, 0.5, 0.5]], "relaxed_in": "r²SCAN", "starting_structure": "a calculated one from the Alexandria database"}, "values": {"filled_shells": {"Pd 4d": {"electrons_per_atom": 9.4, "centre_eV": -2.66, "lower_mark_eV": -4.7, "upper_mark_eV": -1.1}, "Te 5s": {"electrons_per_atom": 1.8, "centre_eV": -12.23, "lower_mark_eV": -13.2, "upper_mark_eV": -3.3}, "Te 5p": {"electrons_per_atom": 3.9, "centre_eV": -5.02, "lower_mark_eV": -6.7, "upper_mark_eV": -0.9}}, "states_at_the_fermi_level_per_eV_per_atom": 0.42, "mean_states_per_eV_per_atom_in_ranges_from_the_fermi_level": {"−1.5 to 0 eV": 1.39, "−0.3 to 0 eV": 0.56, "0 to 0.3 eV": 0.39, "0 to 1.5 eV": 0.35}, "shares_at_the_fermi_level_percent": {"Pd 4d": 62, "Te 5p": 25, "Te 5s": 2, "the rest": 11}, "states_at_the_fermi_level_per_eV_per_atom_of_its_element": {"Pd 4d": 0.34, "Te 5s": 0.041, "Te 5p": 0.42}}, "ground_state": {"method": "r²SCAN", "program": "our DFT code", "energy_above_hull_meV_per_atom": 60, "magnetic_order": "none"}, "notes_on_the_results": {"notes": ["Within 1.5 eV of the Fermi level the density of states, per eV and atom and averaged over about 0.1 eV, is highest (4.34) at −1.45 eV. It stays above half of that from −1.68 to −1.27 eV, which reaches beyond those 1.5 eV. Within 1.5 eV of the Fermi level it is lowest (0.20) at +1.40 eV.", "The remaining notes are on the crystal's structure and ground state.", "Another structure of this formula, one from Alexandria in space group I-4, lies 24 meV per atom below the crystal."]}, "run_times": {"this_property": ["Our DFT code, r²SCAN single point with density of states (4 atoms, 10×10×10 k-mesh, 18×18×18 k-mesh for the density of states): 12 s on 4 vCPUs (AMD EPYC)."]}}